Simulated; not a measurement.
{"formula": "Ba3Fe2IrO9", "space_group": "P6_3mc", "property": "band gap and magnetic moments under pressure", "method": {"name": "r²SCAN+U (U = 2.5 eV on Fe), from cells of slightly less and more volume with the shape and atoms relaxed, at 0 K", "program": "dft", "known_error": "In our tests of r²SCAN on nine mostly stiff crystals without moments, the gap's dE/d ln V was on average 1.0 eV from the measured one and its dE/dP 7 meV per GPa, though a soft crystal's error per GPa can be many times that, and those tests say nothing of a magnet's slopes."}, "notes": ["The slopes leave out spin–orbit coupling, which can change them.", "The remaining notes are on the crystal's structure and ground state.", "The magnetic orders were compared without spin–orbit coupling, which is strong on Ir, and can change which is lowest.", "r²SCAN+U can choose the wrong magnetic order, or give one to a crystal that really has none."], "caution": "The crystal's structure or ground state is in some doubt; see the notes after the results.", "structure": {"cell": {"a": 5.755, "c": 14.17}, "sites": [["Ba", "2a", 0, 0, 0], ["Ba", "2b", "1/3", "2/3", 0.1571], ["Ba", "2b", "1/3", "2/3", 0.8401], ["Fe", "2a", 0, 0, 0.2402], ["Fe", "2b", "1/3", "2/3", 0.605], ["Ir", "2b", "1/3", "2/3", 0.4084], ["O", "6c", 0.1714, 0.8286, 0.333], ["O", "6c", 0.1654, 0.8346, 0.6691], ["O", "6c", 0.4845, 0.5155, 0.4947]], "relaxed_in": "r²SCAN+U (U = 2.5 eV on Fe)", "starting_structure": "a guess, made by putting other elements into another crystal's structure, and relaxing or resizing it with learned potentials"}, "values": {"gap_slope_with_pressure_meV_per_GPa": -10.3, "gap_slope_with_log_volume_eV": 1.3, "least_direct_gap_slope_with_log_volume_eV": 2.63, "log_moment_slope_with_log_volume": 0.11, "hydrostatic_bulk_modulus_GPa": 126}, "ground_state": {"method": "r²SCAN+U", "program": "dft", "energy_above_hull_meV_per_atom": 0, "band_gap_eV": 0.77, "band_gap_with_spin_orbit_eV": 0.72, "magnetic_order": "ferrimagnetic"}, "notes_on_the_results": {"notes": ["With 2% less and more volume (steps of 0.02 in ln V), and the shape and atoms relaxed, in the same magnetic order, the pressure changes by +2.65 and −2.39 GPa, which is a bulk modulus of 126 GPa. Each 1% of volume changes a by 0.34% and c by 0.33%.", "The r²SCAN+U gap changes by −25 meV when squeezed and by +27 meV when stretched, so dE/d ln V is 1.30 eV and dE/dP is −10.3 meV per GPa.", "The least direct gap changes by −52 meV when squeezed and by +53 meV when stretched, so its dE/d ln V is 2.63 eV and its dE/dP is −20.9 meV per GPa.", "The integral of the spin density's size, which is 0.77 μB per atom, changes by −0.24% when squeezed and by +0.21% when stretched, so d ln m/d ln V is 0.11. The net moment doesn't change.", "The remaining notes are on the crystal's structure and ground state.", "The crystal has moments on Ir, which has no U, and in our tests on such compounds the gap in r²SCAN+U was typically a third of HSE06's."]}, "run_times": {"this_property": ["r²SCAN+U relaxation in a fixed cell, 5 runs (30 atoms, 147 k-points, spin-polarised): from 48 s (3 steps) to 76 s (5 steps) on 16 vCPUs (AMD EPYC), summing to 5.0 min.", "r²SCAN+U single point with band energies, 3 runs (30 atoms, 147 k-points, spin-polarised): from 35 s to 37 s (both of those: bands at 21 k-points) on 16 vCPUs (AMD EPYC), summing to 1.8 min.", "Together these used 1.8 vCPU-hours."]}}